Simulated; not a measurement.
{"material": "amorphous Sc₀.₉Al₀.₁O₁.₅ on Ge", "family": "amorphous insulators on silicon, germanium and other cubic channels", "design": {"channel": "Ge", "host": "Sc", "guest": "Al", "share": 0.1, "nitrogen": 0}, "what": "one periodic stack of amorphous Sc₀.₉Al₀.₁O₁.₅ and Ge(001), with two interfaces", "formula": "Al5Sc47Ge88O94", "method": "A stack is periodic, with two abrupt interfaces on Ge(001), and has no native oxide, interlayer, hydrogen or fixed charge. The insulator has just enough extra anions to take the electrons of the faces' cut bonds. The insulator was melted and quenched between the faces by the learned potential PET-MAD, with every mass set to 25 u, under restraints that keep the channel whole, its back bonds free of anions, the anions apart and the film unpolarised. Then r²SCAN relaxed it for up to about eight steps at one k-point, with the channel's inner planes held, and lined up the two sides by the potentials at their atoms. The insulator's edges are medians over 6 cells of the glass alone, which PET-MAD quenched and r²SCAN relaxed. They are from PBE0 with 1/ε∞ of exact exchange, in one snapshot of PET-MAD's zero-point and 300 K vibrations. The channel's edges are HSE06's at r²SCAN's lattice, with the valence edge raised as spin–orbit coupling raises r²SCAN's. The code is our DFT code, but for the channel's lattice and spin–orbit shift and the glass's ε∞, which are VASP's.", "check_against_measurements": {"summary": "This method failed its check, against internal photoemission from one group on 12 channels and photoemission from seven groups on silicon. Between channels, a change in the insulator's conduction edge over the channel's valence edge was 0.68 eV off (root mean square), where 0.5 was allowed and predicting no change gives 0.70. A change of insulator was 0.69 eV off for electrons, against 0.64, and 0.87 for holes, against 0.92. Without silica, both were about twice as far off as predicting no change. Against internal photoemission, the conduction edges of insulators other than silica lay 0.5 eV too low on silicon, on average, and 0.5 eV too high on germanium. Barriers for holes were 0.7 eV too high on average, and Al₂O₃'s and HfO₂'s on silicon 0.9 to 2.3 eV too high. Nine of the alloy channels weren't compared, SiGe among them. The channel's gap, which the barrier for electrons subtracts, is unchecked, as are the density, the permittivity and the bonds.", "properties": {}}, "caveats": ["The potential feels no long-range field, and it sets where the ions near the interface end up, and so the interface's dipole. Melting eight pairs again in r²SCAN moved their mean barriers by up to 0.7 eV, and the standard errors leave that out.", "A stack has a gap if r²SCAN gives it over 0.3 eV at its one k-point. The others are averaged in, and the mean is unsound if they are the majority.", "By our own rule, a cell is partly crystallised if its cations' strongest Bragg peak is over half a perfect crystal's. Glassy ones have 0.15 to 0.4 of it, and some lie between.", "The hybrid's gaps of these glasses can miss those of real films by about 2 eV either way. Silica's is 9.9 eV against a measured 8.9 (Afanas'ev and Stesmans, 2000)."], "this_stack": {"electron_barrier_ev": 3.555, "hole_barrier_ev": 1.786, "r2scan_gap_at_one_k_point_ev": 0.3}, "mean_of_all_stacks": {"electron_barrier_ev": 2.699, "hole_barrier_ev": 2.643, "percent_with_a_gap": 100.0}, "partly_crystallised": false, "strongest_bragg_peak_of_the_cations": 0.169, "mean_atom_of_the_channel_faces": {"bonds_to_insulator_anions": 1.875, "bonds_to_insulator_cations": 0.0, "bonds_along_the_face": 0.125, "share_with_under_four_bonds": 0.0}, "largest_force_left_ev_angstrom": 0.185, "quench_ps": 13.8, "structure_from_learned_potential": {"lattice_angstrom": [[11.361, 0.0, 0.0], [0.0, 11.361, 0.0], [0.0, 0.0, 31.622]], "sites_fractional": [["Ge", 0.0076, 0.0062, 0.4561], ["Ge", 0.2237, 0.2168, 0.4582], ["Ge", 0.0013, 0.4874, 0.4506], ["Ge", 0.2522, 0.7866, 0.4592], ["Ge", 0.4808, 0.9786, 0.4545], ["Ge", 0.7726, 0.2784, 0.4435], ["Ge", 0.5177, 0.5319, 0.4452], ["Ge", 0.7362, 0.742, 0.45], ["Ge", 0.1282, 0.362, 0.4072], ["Ge", 0.3733, 0.1237, 0.4102], ["Ge", 0.1218, 0.8802, 0.4065], ["Ge", 0.3635, 0.6402, 0.4083], ["Ge", 0.6247, 0.3851, 0.4023], ["Ge", 0.8806, 0.1236, 0.4064], ["Ge", 0.619, 0.8768, 0.4058], ["Ge", 0.8817, 0.6276, 0.4071], ["Ge", 0.0014, 0.2485, 0.3597], ["Ge", 0.251, 0.003, 0.3613], ["Ge", 0.0021, 0.7519, 0.3611], ["Ge", 0.25, 0.499, 0.363], ["Ge", 0.4973, 0.2493, 0.3621], ["Ge", 0.7498, 0.0001, 0.3618], ["Ge", 0.4957, 0.7513, 0.3602], ["Ge", 0.7555, 0.506, 0.3594], ["Ge", 0.125, 0.125, 0.3144], ["Ge", 0.375, 0.375, 0.3144], ["Ge", 0.125, 0.625, 0.3144], ["Ge", 0.375, 0.875, 0.3144], ["Ge", 0.625, 0.125, 0.3144], ["Ge", 0.875, 0.375, 0.3144], ["Ge", 0.625, 0.625, 0.3144], ["Ge", 0.875, 0.875, 0.3144], ["Ge", 0.0, 0.0, 0.2695], ["Ge", 0.25, 0.25, 0.2695], ["Ge", 0.0, 0.5, 0.2695], ["Ge", 0.25, 0.75, 0.2695], ["Ge", 0.5, 0.0, 0.2695], ["Ge", 0.75, 0.25, 0.2695], ["Ge", 0.5, 0.5, 0.2695], ["Ge", 0.75, 0.75, 0.2695], ["Ge", 0.125, 0.375, 0.2245], ["Ge", 0.375, 0.125, 0.2245], ["Ge", 0.125, 0.875, 0.2245], ["Ge", 0.375, 0.625, 0.2245], ["Ge", 0.625, 0.375, 0.2245], ["Ge", 0.875, 0.125, 0.2245], ["Ge", 0.625, 0.875, 0.2245], ["Ge", 0.875, 0.625, 0.2245], ["Ge", 0.0, 0.25, 0.1796], ["Ge", 0.25, 0.0, 0.1796], ["Ge", 0.0, 0.75, 0.1796], ["Ge", 0.25, 0.5, 0.1796], ["Ge", 0.5, 0.25, 0.1796], ["Ge", 0.75, 0.0, 0.1796], ["Ge", 0.5, 0.75, 0.1796], ["Ge", 0.75, 0.5, 0.1796], ["Ge", 0.125, 0.125, 0.1347], ["Ge", 0.375, 0.375, 0.1347], ["Ge", 0.125, 0.625, 0.1347], ["Ge", 0.375, 0.875, 0.1347], ["Ge", 0.625, 0.125, 0.1347], ["Ge", 0.875, 0.375, 0.1347], ["Ge", 0.625, 0.625, 0.1347], ["Ge", 0.875, 0.875, 0.1347], ["Ge", 0.9951, 0.0017, 0.0889], ["Ge", 0.2523, 0.2524, 0.0876], ["Ge", 0.0052, 0.491, 0.0881], ["Ge", 0.2526, 0.7535, 0.0909], ["Ge", 0.5025, 0.9955, 0.0901], ["Ge", 0.7548, 0.251, 0.0881], ["Ge", 0.4981, 0.5015, 0.089], ["Ge", 0.7568, 0.7476, 0.0893], ["Ge", 0.1395, 0.3829, 0.0373], ["Ge", 0.3802, 0.1216, 0.0465], ["Ge", 0.1179, 0.8686, 0.0473], ["Ge", 0.383, 0.639, 0.0441], ["Ge", 0.6267, 0.3778, 0.0459], ["Ge", 0.8823, 0.1303, 0.0402], ["Ge", 0.6337, 0.8761, 0.0457], ["Ge", 0.8805, 0.6177, 0.0453], ["Ge", 0.0409, 0.225, 0.9935], ["Ge", 0.2388, 0.0024, 0.0061], ["Ge", 0.0367, 0.7067, 0.003], ["Ge", 0.2196, 0.5701, 0.0002], ["Ge", 0.5156, 0.238, 0.0028], ["Ge", 0.7264, 0.0236, 0.9994], ["Ge", 0.5387, 0.7379, 0.9967], ["Ge", 0.7383, 0.5131, 0.0001], ["O", 0.3521, 0.5624, 0.7218], ["Sc", 0.8503, 0.88, 0.5551], ["O", 0.3747, 0.8764, 0.4749], ["Sc", 0.6696, 0.1627, 0.8511], ["O", 0.7432, 0.3053, 0.8166], ["O", 0.7701, 0.961, 0.951], ["Sc", 0.9954, 0.0426, 0.7201], ["Sc", 0.5544, 0.7947, 0.7882], ["O", 0.1113, 0.1867, 0.8621], ["O", 0.353, 0.1846, 0.6382], ["O", 0.6782, 0.8181, 0.6643], ["O", 0.6352, 0.4657, 0.5411], ["O", 0.7012, 0.5558, 0.874], ["O", 0.133, 0.0891, 0.4777], ["O", 0.2407, 0.7735, 0.6336], ["O", 0.6464, 0.282, 0.8994], ["O", 0.8471, 0.5504, 0.547], ["O", 0.3743, 0.1712, 0.7249], ["O", 0.6191, 0.1291, 0.985], ["Sc", 0.6572, 0.1208, 0.5354], ["O", 0.5159, 0.8077, 0.9475], ["O", 0.8008, 0.4434, 0.9579], ["O", 0.4224, 0.8974, 0.8056], ["O", 0.4319, 0.4794, 0.4859], ["Sc", 0.0512, 0.7448, 0.7548], ["O", 0.4387, 0.6632, 0.7983], ["O", 0.8481, 0.1132, 0.862], ["O", 0.189, 0.7216, 0.8889], ["O", 0.2783, 0.9293, 0.9601], ["O", 0.4698, 0.897, 0.6207], ["Sc", 0.6561, 0.8662, 0.8993], ["O", 0.1676, 0.7887, 0.5078], ["Sc", 0.1329, 0.9686, 0.5429], ["Al", 0.3447, 0.3382, 0.6211], ["O", 0.0358, 0.6656, 0.5946], ["O", 0.5011, 0.4265, 0.7949], ["Sc", 0.7905, 0.6765, 0.8302], ["O", 0.9275, 0.3653, 0.8697], ["O", 0.0743, 0.5286, 0.4965], ["O", 0.8958, 0.1574, 0.6268], ["O", 0.6079, 0.4848, 0.7123], ["O", 0.1471, 0.1107, 0.98], ["O", 0.6654, 0.2847, 0.6541], ["Sc", 0.9043, 0.2449, 0.8197], ["O", 0.956, 0.6411, 0.8542], ["O", 0.2302, 0.5772, 0.8252], ["Sc", 0.7676, 0.4092, 0.8964], ["Sc", 0.2079, 0.0485, 0.9062], ["Al", 0.0211, 0.0674, 0.6167], ["O", 0.9846, 0.7388, 0.9531], ["Sc", 0.2158, 0.181, 0.6925], ["O", 0.7735, 0.7852, 0.502], ["Sc", 0.0225, 0.7695, 0.8937], ["O", 0.1098, 0.1204, 0.5744], ["O", 0.7511, 0.2793, 0.5784], ["Sc", 0.4114, 0.0507, 0.5997], ["O", 0.1611, 0.0802, 0.7449], ["Sc", 0.3446, 0.5065, 0.7811], ["O", 0.5494, 0.0335, 0.4992], ["Sc", 0.7092, 0.1211, 0.6279], ["Sc", 0.3564, 0.7843, 0.5879], ["O", 0.965, 0.3291, 0.5575], ["O", 0.8319, 0.3995, 0.733], ["Sc", 0.6166, 0.7007, 0.624], ["O", 0.9668, 0.9535, 0.5069], ["O", 0.9499, 0.0936, 0.7832], ["Sc", 0.2818, 0.544, 0.8895], ["Sc", 0.3356, 0.7895, 0.9224], ["O", 0.3131, 0.103, 0.806], ["Sc", 0.1292, 0.6367, 0.5424], ["O", 0.1445, 0.4332, 0.8885], ["O", 0.6854, 0.5914, 0.7919], ["O", 0.892, 0.426, 0.6374], ["O", 0.6324, 0.6282, 0.4697], ["O", 0.7019, 0.0413, 0.8002], ["Al", 0.4732, 0.5249, 0.6895], ["O", 0.0927, 0.0712, 0.6652], ["Sc", 0.6745, 0.0688, 0.7391], ["Sc", 0.058, 0.7681, 0.651], ["O", 0.296, 0.6273, 0.5581], ["O", 0.4469, 0.3096, 0.9625], ["O", 0.1139, 0.3065, 0.7103], ["Sc", 0.5385, 0.572, 0.8465], ["Sc", 0.8114, 0.8332, 0.7065], ["O", 0.5022, 0.1986, 0.8385], ["Sc", 0.0588, 0.5097, 0.8311], ["O", 0.4283, 0.4495, 0.8785], ["O", 0.4698, 0.6622, 0.6606], ["Sc", 0.8521, 0.9665, 0.8124], ["O", 0.0036, 0.9224, 0.5937], ["Sc", 0.3055, 0.7185, 0.6902], ["O", 0.2966, 0.9473, 0.5662], ["Sc", 0.3022, 0.7584, 0.8308], ["Sc", 0.8774, 0.5991, 0.6104], ["Sc", 0.4327, 0.2471, 0.783], ["O", 0.842, 0.8719, 0.874], ["O", 0.7274, 0.2392, 0.4945], ["O", 0.5594, 0.1453, 0.5873], ["O", 0.5918, 0.2336, 0.7443], ["Sc", 0.5034, 0.2295, 0.6875], ["O", 0.0006, 0.2442, 0.9408], ["Sc", 0.4242, 0.0365, 0.8527], ["Sc", 0.5294, 0.8974, 0.6827], ["O", 0.8929, 0.6994, 0.6652], ["Al", 0.892, 0.3004, 0.6053], ["O", 0.8168, 0.0197, 0.7068], ["O", 0.1353, 0.6925, 0.702], ["O", 0.2923, 0.6021, 0.9525], ["O", 0.8775, 0.3888, 0.4663], ["Al", 0.0577, 0.3068, 0.8928], ["O", 0.4297, 0.391, 0.6646], ["O", 0.5858, 0.0679, 0.6759], ["O", 0.3511, 0.1432, 0.8997], ["O", 0.7675, 0.7408, 0.5851], ["O", 0.4121, 0.6835, 0.8789], ["O", 0.1863, 0.8288, 0.7851], ["O", 0.6811, 0.5328, 0.6274], ["Sc", 0.6694, 0.4222, 0.7708], ["O", 0.6381, 0.7743, 0.8442], ["O", 0.0552, 0.9492, 0.9036], ["O", 0.9954, 0.871, 0.7084], ["O", 0.8684, 0.808, 0.7788], ["O", 0.0347, 0.3464, 0.7951], ["Sc", 0.6119, 0.3815, 0.5974], ["O", 0.7547, 0.0152, 0.5716], ["O", 0.249, 0.2781, 0.5071], ["O", 0.306, 0.9164, 0.8777], ["Sc", 0.1669, 0.2056, 0.7972], ["Sc", 0.2931, 0.9651, 0.7629], ["O", 0.0271, 0.5732, 0.7706], ["O", 0.2027, 0.3598, 0.6046], ["Sc", 0.7491, 0.4286, 0.6786], ["Sc", 0.1357, 0.2882, 0.5557], ["O", 0.6245, 0.8902, 0.7392], ["Sc", 0.0075, 0.4204, 0.7374], ["O", 0.2811, 0.3375, 0.7878], ["O", 0.53, 0.6795, 0.5667], ["Sc", 0.6976, 0.6396, 0.5365], ["Sc", 0.4409, 0.5301, 0.5446], ["O", 0.6416, 0.6273, 0.9824], ["O", 0.5894, 0.0082, 0.8806], ["Sc", 0.8088, 0.3892, 0.529], ["Sc", 0.4661, 0.2875, 0.899], ["O", 0.4411, 0.3896, 0.5819], ["Sc", 0.8985, 0.0135, 0.9086], ["O", 0.3718, 0.8702, 0.7144]]}, "structure_after_r2scan": {"lattice_angstrom": [[11.361, 0.0, 0.0], [0.0, 11.361, 0.0], [0.0, 0.0, 31.622]], "sites_fractional": [["Ge", 0.0086, 0.0081, 0.4561], ["Ge", 0.2211, 0.2272, 0.4552], ["Ge", 0.9917, 0.4859, 0.4482], ["Ge", 0.2521, 0.7865, 0.4588], ["Ge", 0.4843, 0.98, 0.454], ["Ge", 0.7686, 0.2731, 0.4423], ["Ge", 0.514, 0.527, 0.4454], ["Ge", 0.7308, 0.7397, 0.4506], ["Ge", 0.125, 0.3678, 0.4045], ["Ge", 0.3735, 0.1264, 0.4097], ["Ge", 0.1201, 0.8797, 0.4059], ["Ge", 0.3639, 0.6388, 0.4074], ["Ge", 0.6223, 0.3826, 0.4018], ["Ge", 0.8782, 0.12, 0.4054], ["Ge", 0.6184, 0.8754, 0.4047], ["Ge", 0.8762, 0.6294, 0.4062], ["Ge", 0.0003, 0.2468, 0.3598], ["Ge", 0.2511, 0.0026, 0.362], ["Ge", 0.0008, 0.7513, 0.3606], ["Ge", 0.2501, 0.501, 0.3618], ["Ge", 0.4967, 0.2485, 0.3613], ["Ge", 0.7484, 0.9983, 0.3608], ["Ge", 0.4951, 0.7504, 0.3602], ["Ge", 0.7532, 0.5046, 0.3597], ["Ge", 0.125, 0.125, 0.3144], ["Ge", 0.375, 0.375, 0.3144], ["Ge", 0.125, 0.625, 0.3144], ["Ge", 0.375, 0.875, 0.3144], ["Ge", 0.625, 0.125, 0.3144], ["Ge", 0.875, 0.375, 0.3144], ["Ge", 0.625, 0.625, 0.3144], ["Ge", 0.875, 0.875, 0.3144], ["Ge", 0.0, 0.0, 0.2695], ["Ge", 0.25, 0.25, 0.2695], ["Ge", 0.0, 0.5, 0.2695], ["Ge", 0.25, 0.75, 0.2695], ["Ge", 0.5, 0.0, 0.2695], ["Ge", 0.75, 0.25, 0.2695], ["Ge", 0.5, 0.5, 0.2695], ["Ge", 0.75, 0.75, 0.2695], ["Ge", 0.125, 0.375, 0.2245], ["Ge", 0.375, 0.125, 0.2245], ["Ge", 0.125, 0.875, 0.2245], ["Ge", 0.375, 0.625, 0.2245], ["Ge", 0.625, 0.375, 0.2245], ["Ge", 0.875, 0.125, 0.2245], ["Ge", 0.625, 0.875, 0.2245], ["Ge", 0.875, 0.625, 0.2245], ["Ge", 0.0, 0.25, 0.1796], ["Ge", 0.25, 0.0, 0.1796], ["Ge", 0.0, 0.75, 0.1796], ["Ge", 0.25, 0.5, 0.1796], ["Ge", 0.5, 0.25, 0.1796], ["Ge", 0.75, 0.0, 0.1796], ["Ge", 0.5, 0.75, 0.1796], ["Ge", 0.75, 0.5, 0.1796], ["Ge", 0.125, 0.125, 0.1347], ["Ge", 0.375, 0.375, 0.1347], ["Ge", 0.125, 0.625, 0.1347], ["Ge", 0.375, 0.875, 0.1347], ["Ge", 0.625, 0.125, 0.1347], ["Ge", 0.875, 0.375, 0.1347], ["Ge", 0.625, 0.625, 0.1347], ["Ge", 0.875, 0.875, 0.1347], ["Ge", 0.995, 0.0003, 0.089], ["Ge", 0.2518, 0.2507, 0.0875], ["Ge", 0.0054, 0.4895, 0.0884], ["Ge", 0.2537, 0.7505, 0.091], ["Ge", 0.5022, 0.9954, 0.0904], ["Ge", 0.7548, 0.2488, 0.088], ["Ge", 0.4984, 0.4995, 0.0894], ["Ge", 0.7557, 0.7482, 0.0897], ["Ge", 0.1367, 0.3773, 0.0359], ["Ge", 0.3798, 0.1198, 0.0458], ["Ge", 0.1137, 0.862, 0.048], ["Ge", 0.3805, 0.6324, 0.0437], ["Ge", 0.6228, 0.3725, 0.0459], ["Ge", 0.8797, 0.1253, 0.0386], ["Ge", 0.63, 0.8736, 0.0452], ["Ge", 0.8793, 0.6173, 0.0464], ["Ge", 0.0393, 0.2154, 0.991], ["Ge", 0.2383, 0.9934, 0.0093], ["Ge", 0.0357, 0.7001, 0.0028], ["Ge", 0.216, 0.5639, 0.0004], ["Ge", 0.5138, 0.2338, 0.001], ["Ge", 0.7217, 0.0196, 0.9982], ["Ge", 0.5374, 0.7307, 0.9972], ["Ge", 0.7378, 0.5089, 0.0031], ["O", 0.3366, 0.5593, 0.7207], ["Sc", 0.8386, 0.8705, 0.5581], ["O", 0.3723, 0.8803, 0.4713], ["Sc", 0.6536, 0.1434, 0.8526], ["O", 0.7266, 0.245, 0.8014], ["O", 0.7608, 0.9532, 0.9498], ["Sc", 0.9675, 0.041, 0.7157], ["Sc", 0.5498, 0.8188, 0.7902], ["O", 0.0667, 0.1864, 0.8505], ["O", 0.336, 0.1688, 0.6362], ["O", 0.6567, 0.7795, 0.6701], ["O", 0.6231, 0.4542, 0.5372], ["O", 0.6872, 0.5533, 0.8781], ["O", 0.1258, 0.106, 0.4705], ["O", 0.2217, 0.7692, 0.6319], ["O", 0.6337, 0.2788, 0.8949], ["O", 0.8352, 0.5467, 0.5447], ["O", 0.3546, 0.1474, 0.724], ["O", 0.6178, 0.1267, 0.9827], ["Sc", 0.6592, 0.1188, 0.5386], ["O", 0.5118, 0.7937, 0.947], ["O", 0.7982, 0.4342, 0.9611], ["O", 0.4035, 0.8983, 0.8051], ["O", 0.4189, 0.4794, 0.4835], ["Sc", 0.0377, 0.7401, 0.7545], ["O", 0.4407, 0.6641, 0.7973], ["O", 0.8307, 0.0893, 0.8599], ["O", 0.1819, 0.7108, 0.8871], ["O", 0.2775, 0.9148, 0.9635], ["O", 0.4725, 0.8616, 0.6213], ["Sc", 0.6433, 0.8554, 0.9004], ["O", 0.168, 0.7833, 0.5066], ["Sc", 0.1329, 0.9472, 0.5484], ["Al", 0.3276, 0.3226, 0.6204], ["O", 0.0176, 0.6692, 0.5918], ["O", 0.4897, 0.4122, 0.792], ["Sc", 0.781, 0.6554, 0.831], ["O", 0.8951, 0.3476, 0.8689], ["O", 0.0654, 0.5311, 0.4926], ["O", 0.8993, 0.159, 0.6241], ["O", 0.5868, 0.4748, 0.709], ["O", 0.1468, 0.0995, 0.9809], ["O", 0.6493, 0.2743, 0.6518], ["Sc", 0.8943, 0.2222, 0.819], ["O", 0.9523, 0.6306, 0.851], ["O", 0.2224, 0.5727, 0.8224], ["Sc", 0.7523, 0.4064, 0.9009], ["Sc", 0.2067, 0.0222, 0.9145], ["Al", 0.0157, 0.062, 0.6148], ["O", 0.9818, 0.7264, 0.9528], ["Sc", 0.1982, 0.1656, 0.691], ["O", 0.7659, 0.7811, 0.5022], ["Sc", 0.0153, 0.757, 0.8926], ["O", 0.1047, 0.1075, 0.5716], ["O", 0.7475, 0.2723, 0.5748], ["Sc", 0.4254, 0.0362, 0.605], ["O", 0.1313, 0.0725, 0.7453], ["Sc", 0.3405, 0.5033, 0.7797], ["O", 0.5654, 0.024, 0.4966], ["Sc", 0.7182, 0.1092, 0.638], ["Sc", 0.347, 0.769, 0.5894], ["O", 0.9598, 0.3275, 0.5543], ["O", 0.8121, 0.3896, 0.7278], ["Sc", 0.5895, 0.69, 0.6231], ["O", 0.9726, 0.9516, 0.506], ["O", 0.8849, 0.0684, 0.7748], ["Sc", 0.2656, 0.5333, 0.8867], ["Sc", 0.3302, 0.7704, 0.9227], ["O", 0.2953, 0.1009, 0.8046], ["Sc", 0.1157, 0.6288, 0.5423], ["O", 0.125, 0.4216, 0.8824], ["O", 0.688, 0.5523, 0.7959], ["O", 0.8775, 0.4224, 0.6346], ["O", 0.6275, 0.6246, 0.4676], ["O", 0.6638, 0.0034, 0.8048], ["Al", 0.4485, 0.5084, 0.6868], ["O", 0.0839, 0.0494, 0.6634], ["Sc", 0.7017, 0.0991, 0.7526], ["Sc", 0.041, 0.7693, 0.6507], ["O", 0.2802, 0.615, 0.5576], ["O", 0.444, 0.3014, 0.9599], ["O", 0.0886, 0.2876, 0.7072], ["Sc", 0.5305, 0.565, 0.8451], ["Sc", 0.7888, 0.8034, 0.7109], ["O", 0.4882, 0.1879, 0.8376], ["Sc", 0.0519, 0.5029, 0.8244], ["O", 0.4128, 0.4407, 0.8746], ["O", 0.4371, 0.6331, 0.6521], ["Sc", 0.8212, 0.937, 0.8148], ["O", 0.9937, 0.915, 0.5941], ["Sc", 0.2935, 0.7141, 0.6883], ["O", 0.2982, 0.9371, 0.5687], ["Sc", 0.2952, 0.752, 0.8294], ["Sc", 0.8625, 0.5945, 0.61], ["Sc", 0.4169, 0.2372, 0.7813], ["O", 0.8383, 0.8551, 0.8755], ["O", 0.7245, 0.2326, 0.4925], ["O", 0.5396, 0.1531, 0.5799], ["O", 0.5713, 0.2189, 0.7407], ["Sc", 0.4833, 0.2097, 0.685], ["O", 0.0002, 0.2252, 0.9374], ["Sc", 0.4031, 0.0319, 0.8523], ["Sc", 0.5265, 0.8927, 0.6854], ["O", 0.8825, 0.6845, 0.6656], ["Al", 0.8867, 0.2989, 0.6023], ["O", 0.788, 0.0561, 0.6942], ["O", 0.1229, 0.7051, 0.7018], ["O", 0.279, 0.5903, 0.9506], ["O", 0.8703, 0.3868, 0.4629], ["Al", 0.0343, 0.2981, 0.8883], ["O", 0.4009, 0.3703, 0.667], ["O", 0.5494, 0.0554, 0.66], ["O", 0.3259, 0.1395, 0.8979], ["O", 0.7502, 0.7354, 0.5853], ["O", 0.4038, 0.6722, 0.8782], ["O", 0.1744, 0.8223, 0.7847], ["O", 0.6639, 0.5221, 0.6219], ["Sc", 0.6541, 0.4015, 0.7664], ["O", 0.6362, 0.768, 0.8429], ["O", 0.051, 0.9382, 0.9037], ["O", 0.9588, 0.8689, 0.7087], ["O", 0.8459, 0.7842, 0.7788], ["O", 0.0101, 0.338, 0.7903], ["Sc", 0.5979, 0.3599, 0.5933], ["O", 0.7473, 0.0066, 0.5766], ["O", 0.2411, 0.2885, 0.504], ["O", 0.3012, 0.9034, 0.8806], ["Sc", 0.1529, 0.2074, 0.793], ["Sc", 0.2766, 0.9631, 0.7613], ["O", 0.0184, 0.5647, 0.765], ["O", 0.1872, 0.3473, 0.6027], ["Sc", 0.7277, 0.4242, 0.6743], ["Sc", 0.1267, 0.2762, 0.5532], ["O", 0.6335, 0.891, 0.7376], ["Sc", 0.9866, 0.4096, 0.7328], ["O", 0.2682, 0.3359, 0.783], ["O", 0.5143, 0.6678, 0.5624], ["Sc", 0.6821, 0.6308, 0.5369], ["Sc", 0.4251, 0.5196, 0.5445], ["O", 0.6407, 0.6205, 0.9838], ["O", 0.5692, 0.996, 0.8827], ["Sc", 0.7992, 0.386, 0.5271], ["Sc", 0.4508, 0.2808, 0.896], ["O", 0.4258, 0.3819, 0.583], ["Sc", 0.8929, 0.0005, 0.9078], ["O", 0.3672, 0.8624, 0.7141]]}, "definitions": "The barrier for holes is the channel's valence edge less the insulator's, and that for electrons is the insulator's conduction edge less the channel's. By our own rule, the glass's valence edge passes over one filled level for every 20 anions, which in oxides usually puts it 0.2 to 0.7 eV under the highest, and with nitrogen can put it further. Its conduction edge passes over up to as many empty levels that are spread over fewer than ten atoms.", "run_times": ["r²SCAN and HSE06 on the channel's crystal in our DFT code (8 atoms): 44 s on 16 vCPUs (Intel Xeon).", "melt, quench and vibrations of the glass with PET-MAD, 6 runs (105 atoms): 1,690 to 1,758 s each on 4 vCPUs (AMD EPYC).", "r²SCAN relaxation of the glass in our DFT code, 6 runs (105 atoms): 90 to 302 s each on 16 vCPUs (AMD EPYC, Intel Xeon).", "levels of the glass in our DFT code, once with HSE06 and twice with dielectric-dependent PBE0, 6 runs (105 atoms): 228 to 776 s each on 16 vCPUs (AMD EPYC, Intel Xeon).", "melt and quench of the insulator on the channel with PET-MAD, 10 runs (234 atoms): 548 to 1,696 s each on 16 vCPUs (AMD EPYC, Intel Xeon).", "r²SCAN relaxation of the stack in our DFT code, 10 runs (234 atoms): 271 to 875 s each on 16 vCPUs (AMD EPYC, Intel Xeon)."]}